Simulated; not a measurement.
{"formula": "Zr2Ag", "space_group": "Cmcm", "property": "orbital make-up of the electronic states", "method": {"name": "r²SCAN, with Löwdin's projections of the states", "program": "our DFT code", "known_error": "In our tests on 61 crystals, our DFT code and VASP agreed within 0.05 eV on a centre and 1 point on a share nine times in ten, but another choice of orbitals often changes a share by 10 to 60% of itself, and typically moves a centre by 0.1 eV, or by 0.3 for an early metal's d and 0.7 for a metal's p."}, "notes": ["Our DFT code projects the states on free atoms' orbitals, made orthogonal by Löwdin's method, and our own script averages over energy, so counts and shares are approximate.", "A shell's centre is the mean energy of the middle 80% of its filled states, over all its element's atoms, and its marks are the means around their 10% and 90% points. Its count includes its share of the bonds, so a formally empty shell has one too.", "Energies are from the Fermi level, and states are counted down to −12 eV, or −17 for Zr 4d. A shell may have gaps between its marks, so its centre is a mean and needn't be a level. Weight in a distant band can pull a mark far out, and the centre too.", "Densities of states are of both spins, and are converged to about 5%, except beside narrow peaks and in dips. Those at the Fermi level are averaged over about 0.1 eV, so beside a steep edge they take in its tail.", "The rest of the states lies in shells that aren't named, such as most elements' outer s, or in no orbital, as between the atoms. Most metals' empty p shells aren't projected on, so their neighbours' counts and shares take in part of that weight."], "values": {"filled_shells": {"Zr 4d": {"electrons_per_atom": 3.1, "centre_eV": -1.45, "lower_mark_eV": -3.8, "upper_mark_eV": -0.3}, "Ag 4d": {"electrons_per_atom": 9.7, "centre_eV": -5.2, "lower_mark_eV": -5.8, "upper_mark_eV": -4.2}}, "states_at_the_fermi_level_per_eV_per_atom": 1.05, "mean_states_per_eV_per_atom_in_ranges_from_the_fermi_level": {"−1.5 to 0 eV": 0.97, "−0.3 to 0 eV": 0.91, "0 to 0.3 eV": 0.96, "0 to 1.5 eV": 1.03}, "shares_at_the_fermi_level_percent": {"Zr 4d": 83, "Ag 4d": 2, "the rest": 14}, "states_at_the_fermi_level_per_eV_per_atom_of_its_element": {"Zr 4d": 1.31, "Ag 4d": 0.077}}, "structure": {"cell": {"a": 3.117, "b": 16.032, "c": 5.045}, "sites": [["Zr", "4c", 0, 0.1034, 0.25], ["Zr", "4c", 0, 0.7781, 0.25], ["Ag", "4c", 0, 0.446, 0.25]], "relaxed_in": "r²SCAN", "starting_structure": "a calculated one from the Open Quantum Materials Database"}, "ground_state": {"method": "r²SCAN", "program": "our DFT code", "energy_above_hull_meV_per_atom": 78, "magnetic_order": "none"}, "notes_on_the_results": {"notes": ["Within 1.5 eV of the Fermi level the density of states, per eV and atom and averaged over about 0.1 eV, is highest (1.37) at +1.35 eV. Within 1.5 eV of the Fermi level it is lowest (0.70) at +0.40 eV.", "The remaining notes are on the crystal's structure and ground state.", "The crystal lies 78 meV per atom above another structure of this formula, a measured one (COD 1509570) in space group I4/mmm."]}, "run_times": {"this_property": ["Our DFT code, r²SCAN single point with density of states (6 atoms, 1,008 k-points, 5,733-point k-mesh for the density of states): 34 s on 16 vCPUs (Intel Xeon)."]}}